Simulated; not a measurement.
{"formula": "Fr2NaAsO4", "space_group": "P2_1/m", "property": "refractive index and optical absorption", "method": {"name": "r²SCAN by independent particles, moved to HSE06's gap, without excitons, local fields, phonons or spin–orbit coupling", "program": "dft", "known_error": "In our tests on 54 crystals with direct gaps over 1.2 eV, it missed the refractive index measured below the gap by 3% on average, while Abbe numbers were about a quarter too high, and absorption near the edge was often only half the measured."}, "notes": ["The remaining notes are on the crystal's structure and ground state.", "Nearly all the compounds of Fr from which the hull is built are copies of like elements' compounds, so a missing competing phase is likelier than usual.", "The gap in r²SCAN is typically 20 to 30% too narrow, by our tests."], "structure": {"cell": {"a": 6.126, "b": 6.232, "c": 8.494, "beta": 92.43}, "sites": [["Fr", "2e", 0.1657, 0.25, 0.1881], ["Fr", "2e", 0.7034, 0.25, 0.4936], ["Na", "2e", 0.6393, 0.25, 0.9778], ["As", "2e", 0.2127, 0.25, 0.7678], ["O", "2e", 0.2024, 0.25, 0.568], ["O", "2e", 0.9543, 0.25, 0.8341], ["O", "4f", 0.3516, 0.0308, 0.8382]], "relaxed_in": "r²SCAN", "starting_structure": "a guess, made by putting other elements into another crystal's structure, with its cell estimated from like compounds, by learned potentials and a fit to DFT's volumes"}, "values": {"refractive_index_at_long_wavelengths": 1.72, "electronic_permittivity": 2.96, "refractive_index_at_589_nm": 1.74, "refractive_index_at_589_nm_by_polarisation": {"along b": 1.73, "at 37° from a": 1.74, "at 34° from c": 1.75}, "birefringence_at_long_wavelengths": 0.011, "birefringence_at_589_nm": 0.011, "abbe_number": 50, "onset_of_direct_absorption_at_1_per_μm_eV": 5.74, "onset_above_band_gap_eV": 0.65, "onset_of_direct_absorption_at_10_per_μm_eV": 6.45, "direct_absorption_at_589_nm_per_μm": 0, "efficiency_of_an_ideal_solar_cell_0.5_μm_thick_by_direct_absorption_percent": 0.0}, "ground_state": {"method": "r²SCAN", "program": "dft", "energy_above_hull_meV_per_atom": 0, "magnetic_order": "none"}, "notes_on_the_results": {"notes": ["Every transition is moved up by 0.95 eV, which makes the least direct gap 5.09 eV, as in HSE06. That is also its band gap.", "The transition across r²SCAN's least direct gap, at Γ, is weak: its Kane energy 2|p|²/m is 0.03 eV, as a mean over polarisations. The first transition at that point whose mean Kane energy is 1 eV or more lies 0.64 eV higher.", "Direct absorption that is under 1 per μm, but can still matter in a thick piece, begins at the least direct gap of 5.09 eV.", "Some polarisation reaches 1 per μm at 5.71 eV, and at 5.88 eV all of them do, a spread of 0.17 eV. The first polarisation lies at 33° from c and the last at 28° from a, 87° apart.", "Up to 12 eV, the mean ε₂, smoothed by 0.1 eV, has peaks of 3.8 at 7.9 eV and 3.2 at 11.6 eV.", "The onsets share the error of HSE06's gap. In our tests on crystals other than halides to which it gave 4 to 6 eV, HSE06 missed 14 measured band gaps by 0.4 eV on average, nearly always too narrow, and 28 edges of absorption by as much, either way."]}, "run_times": {"this_property": ["HSE06 single point with band energies (16 atoms, 18 k-points, bands at 7 k-points): 22 s on 32 vCPUs (Intel Xeon).", "r²SCAN single point with independent-particle optics, 2 runs (16 atoms, 60 k-points): 31 s (1 k-point for the optics, 33 empty bands) and 11 min (63 empty bands, k·p interpolation between the k-points) on 4 vCPUs (Intel Xeon).", "Together these used 56 vCPU-minutes."]}}